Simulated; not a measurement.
{"formula": "KH4F5", "space_group": "I4_1/a", "property": "point defect", "of": {"defect": "Sr on K's site"}, "method": {"name": "r²SCAN supercell at one k-point, searched from several starting structures in PBEsol, corrected for its size, and set against HSE06's band edges", "program": "VASP 6.6.1, with our DFT code for the band edges and the permittivity, and pydefect 0.10.1 for the correction"}, "notes": ["Charges from +1 to −1 were calculated, in a supercell of 100 atoms whose images lie 11.7 Å apart. There, at one mean-value k-point, away from Γ, VASP relaxed ten defect structures with PBEsol, and then, with r²SCAN, the best at each charge that the defect held. A relaxation stops, often at its first step in the second functional, once it is predicted to gain under 4 meV more in the first or 8 meV in the second, and that gain is counted. One that runs out of steps may have up to 50 meV left. The size correction (after Kumagai and Oba) uses a static permittivity of 3.5 to 3.9 by axis.", "Only the nearest neighbours are listed, so longer bonds may be left out.", "The remaining notes are on the crystal's structure and ground state.", "The gap of a halide in r²SCAN is typically 25 to 35% too narrow, by our tests."], "caution": "Some of these results are doubtful; see the notes after them.", "values": {"stable_charges": null, "transition_levels": null, "formation_energy_with_fermi_level_at_valence_band_top_eV": null, "formation_energy_with_fermi_level_in_mid_gap_eV": null}, "structure": {"origin_choice": 2, "cell": {"a": 6.215, "c": 12.791}, "sites": [["K", "4a", 0, 0.25, 0.125], ["H", "16f", 0.1218, 0.0961, 0.6885], ["F", "4b", 0, 0.25, 0.625], ["F", "16f", 0.2045, 0.4927, 0.2714]], "relaxed_in": "r²SCAN", "starting_structure": "a measured one from the Crystallography Open Database"}, "ground_state": {"method": "r²SCAN", "program": "our DFT code", "energy_above_hull_meV_per_atom": 0, "magnetic_order": "none"}, "notes_on_the_results": {"notes": ["The band edges are HSE06's, by our DFT code, 9.9 eV apart. Aligned by the mean electrostatic potential, HSE06's valence-band top lies 1.17 eV below r²SCAN's, and its conduction-band bottom 0.29 eV above r²SCAN's, whose gap is 8.48 eV with the supercell's settings. Unless it is said below, a deep level stays put while those edges move, so its depth changes by that edge's shift.", "The defect's levels aren't settled, since at a charge of −1 the whole cell rearranged. Started from the same rearrangement, the perfect supercell gains nothing that matters in PBEsol, so the rearrangement is the defect's own, and reaches too far for this cell.", "The study goes on without counting those runs of the defect, so none of the numbers below is settled. That leaves no calculated state at a charge of −1, though one there may be stable. It may lie far lower, so any formation energy below may be far too high, and any charge beyond those that were calculated is a guess. As the Fermi level rises through the gap, the defect's charge goes from +1 to 0. (+1/0) isn't settled: at a charge of 0, no state was found that holds its electron, but with a calculated band mass of 0.64 free-electron masses that would be bound too tightly for a hydrogen-like model. It isn't known whether the defect can turn negative.", "At a charge of +1, it has 8 F at 2.52 to 2.56 Å and 8 H at 3.21 to 3.24 Å, where K had 8 F at 2.72 Å and 8 H at 3.29 Å.", "Formation energy, not settled: −0.04 eV with the Fermi level in mid-gap (−5.02 eV at the valence-band top and 4.68 eV or less at the conduction-band bottom), under the conditions of growth that favour the defect most, with chemical potentials, counted from the elements at 0 K, of −7.73 eV for Sr and −4.08 eV for K, in equilibrium with H₂ gas at 1000 K and 1 bar, solid SrH₆F₈ from OQMD and solid Sr(HF₂)₂ (structure by analogy). Where the energy is below zero, the defect would form until it had moved the Fermi level.", "At a charge of −1 at least one starting structure didn't settle, or rearranged the whole cell, and is left out. At a charge of −1 the extra electrons spread widely from each of the search's usual starting structures that settled in PBEsol, whose conduction band lies too low. So four distorted starting structures were relaxed again at a k-point where that band lies 0.70 eV higher. The lowest structure that kept those electrons localised is the best at that charge back at the usual k-point, but its distortion reaches too far for this cell. A DX centre isn't ruled out.", "These further numbers aren't settled. A state at a charge of −1 isn't counted, since the whole cell rearranged. If it is counted, then by r²SCAN's own states, at +1 and −1, (+1/−1) lies 1.89 eV below the conduction-band bottom. With a calculated band mass of 0.64 free-electron masses, a hydrogen-like model would bind the electron at a charge of 0 by roughly 0.61 eV, though it doesn't hold for so tight an orbit.", "The remaining notes are on the crystal's structure and ground state.", "Its volume ends 8% smaller than in the measured structure from which it began, which is beyond the usual error."], "on_the_method": {"known_error": "Twenty donors' levels were 0.15 eV from measured ones on average, but the seven deeper than 0.1 eV were 0.4 off and the worst 1.4; formation energies were 0.5 eV off for Schottky and Frenkel pairs, nearly all in halides, and a like calculation of neutral oxygen vacancies was 0.8 eV off."}}, "run_times": {"this_property": ["Our DFT code, r²SCAN single point, 2 runs (20 atoms): 7 s (36 k-points) and 15 s (144 k-points) on 4 vCPUs (AMD EPYC).", "Our DFT code, HSE06 single point with band energies (20 atoms, 3×3×3 k-mesh, bands at 1 k-point): 23 s on 16 vCPUs (AMD EPYC).", "Our DFT code, r²SCAN single point with band energies (20 atoms, 75 k-points, bands at 4 k-points): 7 s on 4 vCPUs (AMD EPYC).", "Our DFT code, r²SCAN DFPT Γ-point phonons, permittivity and Born charges with their ground state (20 atoms, 36 k-points, further k-points of its own for the field's response): 20 s on 16 vCPUs (AMD EPYC).", "pydefect, finite-size charge corrections, 11 runs: 2 to 3 s each on 4 vCPUs (AMD EPYC), summing to 25 s.", "Its runs, timed or not, include those on the perfect crystal, and any on an element, but not those behind its hull of competing phases."]}}